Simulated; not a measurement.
{"formula": "CuRh5Se8", "space_group": "F-43m", "property": "orbital make-up of the electronic states", "method": {"name": "r²SCAN, with Löwdin's projections of the states", "program": "our DFT code", "known_error": "In our tests on 61 crystals, our DFT code and VASP agreed within 0.05 eV on a centre and 1 point on a share nine times in ten, but another choice of orbitals often changes a share by 10 to 60% of itself, and typically moves a centre by 0.1 eV, or by 0.3 for an early metal's d and 0.7 for a metal's p."}, "notes": ["Our DFT code projects the states on free atoms' orbitals, made orthogonal by Löwdin's method, and our own script averages over energy, so counts and shares are approximate.", "A shell's centre is the mean energy of the middle 80% of its filled states, over all its element's atoms, and its marks are the means around their 10% and 90% points. Its count includes its share of the bonds, so a formally empty shell has one too.", "Energies are from the Fermi level, and states are counted down to −12 eV, or −17 for Se 4p. A shell may have gaps between its marks, so its centre is a mean and needn't be a level. Weight in a distant band can pull a mark far out, and the centre too.", "Densities of states are of both spins, and are converged to about 5%, except beside narrow peaks and in dips. Those at the Fermi level are averaged over about 0.1 eV, so beside a steep edge they take in its tail.", "The rest of the states lies in shells that aren't named, such as most elements' outer s, or in no orbital, as between the atoms. Most metals' empty p shells aren't projected on, so their neighbours' counts and shares take in part of that weight.", "These states are calculated without spin–orbit coupling, which would split Se 4p."], "caution": "The crystal's structure or ground state is in some doubt; see the notes after the results.", "values": {"filled_shells": {"Cu 3d": {"electrons_per_atom": 9.7, "centre_eV": -2.75, "lower_mark_eV": -4.3, "upper_mark_eV": -1.6}, "Rh 4d": {"electrons_per_atom": 8.0, "centre_eV": -2.77, "lower_mark_eV": -5.3, "upper_mark_eV": -1.0}, "Se 4p": {"electrons_per_atom": 4.3, "centre_eV": -4.04, "lower_mark_eV": -6.0, "upper_mark_eV": -1.1}}, "states_at_the_fermi_level_per_eV_per_atom": 0.46, "mean_states_per_eV_per_atom_in_ranges_from_the_fermi_level": {"−1.5 to 0 eV": 0.65, "−0.3 to 0 eV": 0.46, "0 to 0.3 eV": 0.61, "0 to 1.5 eV": 0.38}, "shares_at_the_fermi_level_percent": {"Rh 4d": 47, "Se 4p": 44, "Cu 3d": 2, "the rest": 7}, "states_at_the_fermi_level_per_eV_per_atom_of_its_element": {"Cu 3d": 0.14, "Rh 4d": 0.6, "Se 4p": 0.36}}, "structure": {"cell": {"a": 10.311}, "sites": [["Cu", "4a", 0, 0, 0], ["Rh", "4c", 0.25, 0.25, 0.25], ["Rh", "16e", 0.6262, 0.6262, 0.6262], ["Se", "16e", 0.3839, 0.3839, 0.3839], ["Se", "16e", 0.866, 0.866, 0.866]], "relaxed_in": "r²SCAN", "starting_structure": "a calculated one from the Alexandria database"}, "ground_state": {"method": "r²SCAN", "program": "our DFT code", "energy_above_hull_meV_per_atom": 28, "magnetic_order": "antiferromagnetic"}, "notes_on_the_results": {"notes": ["Within 1.5 eV of the Fermi level the density of states, per eV and atom and averaged over about 0.1 eV, is highest (1.21) at the lower end of that range. Within 1.5 eV of the Fermi level it is lowest (0.034) at +0.70 eV.", "The remaining notes are on the crystal's structure and ground state.", "Only some starts reach its moments, and DFT often gives such a metal moments that the real one lacks, so this one's may not be real.", "In its magnetic order, a distortion strains the crystal by up to 1.5% and shifts atoms by up to 0.06 Å, which is averaged out in the structure that is given."]}, "run_times": {"this_property": ["Our DFT code, r²SCAN single point with density of states, 3 runs (28 atoms, 567-point k-mesh for the density of states, spin-polarised): from 2.5 min (100 k-points) to 5.4 min (320 k-points) on 16 vCPUs (AMD EPYC), summing to 12 min."]}}